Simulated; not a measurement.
{"formula": "Rh2S3", "space_group": "Pbcn", "property": "relaxed structure and ground state", "method": {"name": "PBEsol", "program": "VASP 6.6.1", "in_general": "The crystal is relaxed with density functional theory in VASP, a plane-wave PAW code, using PBEsol, a GGA functional, with spin. DFT starts from a learned potential's guess (PET-MAD or PET-OMat) where that lies near the starting structure, and from the starting structure too where the guess goes far. A few collinear magnetic orders are tried wherever a moment survives, and the relaxation keeps the starting symmetry unless such an order lowers it. All this is at 0 K, for perfectly ordered crystals, without zero-point energy, spin–orbit coupling, a Hubbard U or long-range dispersion forces. VASP gives the energies, forces and stresses, and our own optimiser moves the atoms and the cell, with the stress corrected for the finite cutoff."}, "values": {"volume_Å3_per_atom": 15.31, "density_g_per_cm3": 6.55, "formation_energy_eV_per_atom": -0.589, "band_gap_eV": 0.22, "least_direct_gap_eV": 0.22, "magnetic_order": "none"}, "structure": {"cell": {"a": 8.418, "b": 5.963, "c": 6.099}, "sites": [["Rh", "8d", 0.1076, 0.2487, 0.0321], ["S", "4c", 0, 0.546, 0.25], ["S", "8d", 0.1514, 0.1095, 0.393]], "relaxed_in": "PBEsol", "starting_structure": "a measured one from the Crystallography Open Database", "before_relaxation": {"space_group": "Pbcn", "cell": {"a": 8.462, "b": 5.985, "c": 6.138}, "sites": [["Rh", "8d", 0.1065, 0.2483, 0.0338], ["S", "4c", 0, 0.5475, 0.25], ["S", "8d", 0.1518, 0.1094, 0.393]]}}, "measured": ["Measured at an unlisted temperature: a = 8.462 Å, b = 5.985 Å and c = 6.138 Å (Parthé et al., Acta Crystallographica, 1967; COD 9007492). The relaxed volume is 1.5% smaller. In the measured cell, the relaxed fractional coordinates put every atom within 0.02 Å of its measured place."], "notes_on_the_results": {"notes": ["Relaxed Rh₂S₃: space group Pbcn, 20 atoms in the primitive cell, 15.31 Å³ per atom, 6.55 g/cm³", "Neighbours: Rh has 6 S at 2.30 to 2.39 Å [RhS₆ octahedron, angles 79 to 109°]. S1 has 4 Rh (2 at 2.30 and 2 at 2.39 Å). S2 has 4 Rh (1 at 2.33, 1 at 2.36 and 2 at 2.38 Å). The shortest Rh–Rh distance is 3.22 Å.", "Formation energy: −0.589 eV per atom, from fcc Rh (space group Fm-3m) and orthorhombic S₈ (space group Fddd).", "Magnetism: no moments survive from a start with parallel spins.", "Band gap (PBEsol): 0.22 eV, direct, at Γ. The conduction bands are as low at a point near k = (0, 0.14, 0), to within 0.01 eV. Here k is in the reciprocal axes of the conventional cell."]}, "run_times": {"this_calculation": ["VASP, PBEsol single point, 3 runs (20 atoms): from 84 s (64 k-points) to 99 s (3×3×3 k-mesh, spin-polarised, light settings) on 32 vCPUs (AMD EPYC), summing to 4.6 min.", "The learned potential PET-OMat, finite-difference Hessian to precondition DFT's relaxation (20 atoms): 10 s on 4 vCPUs (Intel Xeon).", "VASP, PBEsol relaxation (20 atoms, 36 k-points, 5 steps): 2.4 min on 32 vCPUs (AMD EPYC).", "VASP, PBEsol single point with band energies (20 atoms, 72 k-points, bands at 118 k-points): 4.8 min on 32 vCPUs (AMD EPYC).", "Together these used 6.3 vCPU-hours."]}}